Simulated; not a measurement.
{"formula": "CrO2", "space_group": "P4_2/mnm", "property": "the paramagnet's gap, local moment and mass enhancement, from its frontier d bands alone", "method": {"name": "DMFT on the frontier bands, starting from the crystal as relaxed in r²SCAN+U (U = 1 eV on Cr)", "program": "w2dynamics 1.1.5; Quantum ESPRESSO 7.5; our DFT code; TRIQS 4.0.2", "settings": {"bands": "r2scan", "kelvin": 600}, "run_in": "r²SCAN+DMFT on the frontier bands at 600 K", "by_quantity": ["band gap: r²SCAN+DMFT on the frontier bands at 600 K, paramagnetic"], "in_general": "Dynamical mean-field theory, by quantum Monte Carlo without magnetic order, on only the r²SCAN d bands at the Fermi level, which must stand apart. U and J come from the constrained RPA, raised by 15% (PBEsol's by 30%) where only some d orbitals count. Only density–density terms are kept. Correlations between atoms, spin–orbit coupling and other bands, which may narrow a gap, are left out. Quantum ESPRESSO gives the bands, our DFT code U and J, w2dynamics the impurity's solution, and TRIQS the lattice sums. Our own scripts choose the bands, run the loop, fit the self-energy, and derive gaps, masses and γ.", "caveats": ["Whether and by how much the calculated U and J are raised was chosen here to suit measured gaps and heat capacities, perhaps including this crystal's."]}, "values": {"paramagnet's_state_by_DMFT_on_the_frontier_bands_(insulator_semimetal_bad_metal_damped_metal_or_Fermi_liquid)": "insulator", "paramagnet's_gap_by_DMFT_on_the_frontier_bands_in_eV": 0.5, "gap_clear_of_the_other_bands_in_DMFT_on_the_frontier_bands": true, "mass_enhancement_by_DMFT_on_the_frontier_bands": null, "electronic_heat_capacity_coefficient_γ_by_DMFT_on_the_frontier_bands_per_formula_unit_in_mJ/(mol_K²)": null, "paramagnet's_lasting_local_moment_along_one_axis_by_DMFT_on_the_frontier_bands_in_μB": 1.9, "instantaneous_local_moment_along_one_axis_by_DMFT_on_the_frontier_bands_in_μB": 1.97}, "structure": {"cell": {"a": 4.41, "c": 2.925}, "sites": [["Cr", "2a", 0, 0, 0], ["O", "4f", 0.3025, 0.3025, 0]], "relaxed_in": "r²SCAN+U (U = 1 eV on Cr)", "starting_structure": "a measured one from the Crystallography Open Database"}, "notes_on_the_results": {"notes": ["DMFT of the paramagnet at 600 K, by w2dynamics and TRIQS on Cr's d bands alone, which in Quantum ESPRESSO's r²SCAN (with PBEsol's pseudopotentials) without spin are 6.16 eV wide and hold 2 electrons in five orbitals on each Cr. The constrained RPA, by our DFT code, gives U = 3.4 and J = 0.44 eV.", "The paramagnet is an insulator, with a gap of 0.5 eV, where the bands have none. That counts these bands alone. In r²SCAN the nearest others lie 1.4 eV below the Fermi level and 7.7 eV above it, which is outside the gap if it opens evenly about that level.", "The number of electrons on each Cr fluctuates by ±0.41. Electrons in each orbital, lowest level first (x lies along a, and z at right angles to a and b): t₂g 0.98; t₂g 0.92; t₂g (dx²−y²) 0.06; eg 0.01; eg 0.03. The bands have 0.74, 0.66, 0.50, 0.03 and 0.07.", "Its moment is 1.97 μB at any instant, as a root mean square along one axis, and 1.92 μB of that lasts rather than being screened. The states peak at roughly −0.7 and +2.2 eV from the middle of the gap."], "on_the_method": {"caveats": ["The paramagnet is an insulator, with a gap of 0.5 eV, where the bands have none. That counts these bands alone."]}}, "run_times": {"this_calculation": ["Quantum ESPRESSO, r²SCAN ground state and orbital-projected bands (6 atoms): 64 s on 16 vCPUs (AMD EPYC)."]}}